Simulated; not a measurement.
{"material": "CoSi on AlP(110)", "family": "semiconductors under one contact", "design": {"semiconductor": "AlP", "face": "(110)", "contact": "CoSi"}, "name": "CoSi on AlP(110)", "semiconductor": "AlP", "semiconductor_face": "(110)", "contact": "CoSi", "contact_structure": "FeSi type", "contact_space_group": "P2_13", "spin": "none, so any magnetic order is left out", "terminating_element": null, "segregated_element": null, "method": "Periodic cells of alternating semiconductor and contact, each with two interfaces and its own orientation of the contact, which takes the strain. The learned potential PET-MAD chose each cell's endings and arrangement. Our DFT code then relaxed all but the semiconductor's middle in r²SCAN (PAW, 480 eV). A barrier joins r²SCAN's Fermi level to the bulk's HSE06 band edges through the electrostatic potential in that middle, with spin–orbit coupling in the valence edge. It and the interface energy are means of the cell's two interfaces. The interface energy is against the bulk semiconductor and the strained contact, whose strain energy is the learned potential's, at the chemical potentials given, which are in the middle of any range that is left free, and against the pure element for any added atoms. That with no reservoir has each cell at the potentials that favour it least, of those that the two crystals allow. A relaxation has settled once its forces are under 0.12 eV/Å and the next step promises under 0.03 eV, or once they are under 0.35 eV/Å and two steps have gained under 0.03 eV.", "check_against_measurements": {"summary": "The calculated electron barriers were compared with 84 published values, for cleanly laid metals and a few silicides on 16 semiconductors, and their difference between two semiconductors under one contact was 0.42 eV off (root mean square), or 0.38 eV without two partly finished cases. Diamond, SiC, GaN and ZnO were then set aside, as their barriers had been 0.6 to 1.2 eV off in separate checks of changing the contact, and on the other eleven it was 0.30 eV off, against 0.58 eV for predicting none, with barriers that were 0.16 eV too low on average, and nearly 0.4 eV on ZnS, ZnTe and CdTe. The difference between two contacts on one III–V crystal was worse than predicting none, and so was that between two nitrides or other such compounds on Si or Ge. On Ge, counting a later comparison, six of the seven contacts that were calculated under 0.35 eV measure 0.49 to 0.60. The ordered alloys, InAs, GaSb, AlSb, AlP, BP, BAs, BeTe, CdSe, the polar faces of CdS, compound contacts on any of these but Si and Ge, hole barriers, interface energies and the effect of changing the face are unchecked.", "properties": {"electron barrier": {"bar": "missed, with an error in a change of 0.42 eV, against a bar of 0.40 and 1.50 for predicting no change, once two partly finished cases are counted", "least_change_taken_as_resolved": "0.45 eV"}}, "failed": {"a barrier's change between two contacts on one III–V crystal": "an error in a change of 0.22 eV, against a bar of 0.40 and 0.17 for predicting no change", "a barrier's change between two nitrides or other such compounds on Si or Ge": "an error in a change of 0.36 eV, against a bar of 0.40 and 0.26 for predicting no change"}}, "notes": ["every interface is clean and at 0 K; the search lets the outer 3 to 4 Å of each crystal mix, which for a reactive metal can take up most or all of the contact, as that may be only 11 Å thick", "the search is short and can miss the lowest arrangement, and the barriers have no image lowering or band bending", "the k-mesh is shifted to leave out the zone's centre, so states at a band's very edge aren't sampled; a negative barrier means that the Fermi level lies in the band, and its size is rough", "VASP supplied the band edges' small steps from the k-mesh to the true extrema, and the spin–orbit shift"], "electron_barrier_eV": 0.93, "hole_barrier_eV": 1.33, "hse06_band_gap_eV": 2.26, "interface_energy_J_per_m2": 1.92, "interface_energy_with_no_reservoir_J_per_m2": 2.3, "values_are": "means over the cells", "cells_without_a_result": 0, "barrier_standard_error_eV": 0.1, "barrier_standard_error_is": "from the 0.14 eV by which such a contact's cells usually scatter", "chemical_potentials_against_the_elements_eV": {"Al": -0.75, "P": -0.75, "Co": -0.49, "Si": -0.49}, "cells": [{"contact_face": "(110)", "contact_strains_percent": [1.9, 1.9], "area_angstrom2": 84.7, "formula": "Al53Co60P53Si53", "electron_barrier_eV": 0.88, "hole_barrier_eV": 1.37, "interface_energy_J_per_m2": 1.88, "rough_electron_barriers_at_the_semiconductors_upper_and_lower_faces_from_the_field_in_its_middle_eV": [0.75, 1.01], "k_mesh": [4, 2, 1], "largest_force_eV_per_angstrom": 0.079, "relaxation_settled": true, "thickest_mixed_layer_angstrom": 0.0, "contact_atoms": 113, "contact_atoms_over_3.6_angstrom_from_the_semiconductors": 76, "structure_from_the_learned_potential": {"lattice_angstrom": [[7.738, 0.0, 0.0], [0.0, 10.944, 0.0], [-1.869, -3.828, 39.749]], "species": ["Co", "Co", "Si", "Si", "Co", "Si", "Si", "Si", "Si", "Si", "Si", "Si", "Co", "Co", "Si", "Co", "Si", "Si", "Co", "Co", "Co", "Co", "Co", "Co", "Si", "Co", "Co", "Si", "Co", "P", "Al", "P", "Al", "Al", "P", "P", "Al", "P", "P", "Al", "P", "P", "Al", "Al", "P", "Al", "Al", "P", "Al", "Al", "Al", "P", "P", "P", "Al", "P", "Al", "P", "Al", "P", "Al", "P", "Al", "P", "Al", "P", "Al", "P", "Al", "P", "Al", "P", "Al", "P", "Al", "P", "Al", "P", "Al", "P", "Al", "P", "Al", "P", "Al", "P", "Al", "P", "Al", "P", "Al", "P", "Al", "P", "Al", "P", "Al", "P", "Al", "P", "Al", "P", "Al", "P", "Al", "P", "Al", "P", "Al", "P", "P", "P", "P", "P", "Al", "Al", "Al", "Al", "Al", "Al", "P", "Al", "P", "P", "Al", "P", "P", "Al", "P", "P", "Al", "Al", "Al", "Al", "P", "Co", "Co", "Si", "Si", "Co", "Si", "Co", "Co", "Co", "Co", "Co", "Co", "Si", "Si", "Co", "Co", "Si", "Co", "Si", "Si", "Si", "Si", "Si", "Si", "Co", "Si", "Co", "Si", "Co", "Si", "Co", "Co", "Co", "Co", "Co", "Co", "Si", "Si", "Si", "Co", "Co", "Co", "Si", "Si", "Si", "Si", "Si", "Si", "Co", "Co", "Co", "Si", "Si", "Si", "Co", "Co", "Co", "Co", "Co", "Co", "Si", "Si", "Si", "Co", "Co", "Co", "Si", "Si", "Si", "Si", "Si", "Si", "Co", "Co", "Co", "Si", "Si", "Si", "Co", "Co", "Co", "Co", "Co", "Co"], "cartesian_positions_angstrom": [[0.9, 0.634, -15.972], [3.44, 7.931, -15.989], [3.193, 0.64, -15.966], [5.76, 7.912, -15.931], [6.028, 4.292, -15.938], [0.587, 4.283, -15.929], [1.566, 9.431, -15.418], [4.12, 5.768, -15.398], [6.699, 2.165, -15.296], [1.549, 6.688, -15.049], [4.167, 3.02, -15.038], [6.727, 10.337, -14.954], [2.339, 4.407, -14.537], [7.515, 8.079, -14.468], [4.116, 9.518, -14.43], [4.909, 0.729, -14.422], [1.565, 2.264, -14.403], [6.649, 5.888, -14.3], [2.402, 11.124, -13.773], [4.813, 7.349, -13.769], [7.471, 3.799, -13.701], [7.559, 1.063, -13.588], [2.33, 8.366, -13.593], [4.847, 4.628, -13.6], [0.62, 9.9, -13.037], [0.824, 6.107, -13.001], [3.559, 2.441, -12.98], [3.078, 5.973, -12.972], [5.858, 9.744, -12.883], [4.096, 0.39, -12.353], [5.977, 2.465, -12.236], [4.051, 8.533, -12.064], [6.487, 7.307, -12.025], [1.443, 2.297, -11.842], [3.912, 4.116, -11.674], [0.394, 4.421, -11.68], [1.418, 7.805, -11.466], [7.356, 9.424, -11.124], [5.874, 1.609, -9.807], [3.93, 0.245, -9.862], [5.812, 6.71, -9.756], [1.849, 1.358, -9.688], [3.87, 5.386, -9.645], [0.008, 5.396, -9.558], [1.953, 6.774, -9.466], [7.639, 11.03, -9.451], [5.8, 8.189, -7.843], [3.923, 9.654, -7.939], [1.915, 2.702, -7.731], [5.796, 2.752, -7.745], [1.986, 8.285, -7.691], [3.843, 4.066, -7.703], [7.74, 4.063, -7.649], [7.726, 9.56, -7.639], [-0.009, 0.013, -5.757], [5.785, 6.861, -5.848], [-0.0, 5.509, -5.782], [5.798, 1.367, -5.816], [3.893, -0.032, -5.862], [1.954, 6.867, -5.788], [3.867, 5.476, -5.792], [1.951, 1.336, -5.802], [1.935, 2.736, -3.869], [0.0, 9.576, -3.869], [1.935, 8.208, -3.869], [0.0, 4.104, -3.869], [5.804, 2.736, -3.869], [3.869, 9.576, -3.869], [5.804, 8.208, -3.869], [3.869, 4.104, -3.869], [3.869, 5.472, -1.935], [1.935, 1.368, -1.935], [3.869, 10.944, -1.935], [1.935, 6.84, -1.935], [0.0, 5.472, -1.935], [5.804, 1.368, -1.935], [0.0, 10.944, -1.935], [5.804, 6.84, -1.935], [5.804, 8.208, 0.0], [3.869, 4.104, 0.0], [5.804, 2.736, 0.0], [3.869, 9.576, 0.0], [1.935, 8.208, 0.0], [0.0, 4.104, 0.0], [1.935, 2.736, 0.0], [0.0, 9.576, 0.0], [0.0, 0.0, 1.935], [5.804, 6.84, 1.935], [0.0, 5.472, 1.935], [5.804, 1.368, 1.935], [3.869, 0.0, 1.935], [1.935, 6.84, 1.935], [3.869, 5.472, 1.935], [1.935, 1.368, 1.935], [1.935, 2.736, 3.869], [0.0, 9.576, 3.869], [1.935, 8.208, 3.869], [0.0, 4.104, 3.869], [5.804, 2.736, 3.869], [3.869, 9.576, 3.869], [5.804, 8.208, 3.869], [3.869, 4.104, 3.869], [3.897, 5.497, 5.77], [1.919, 1.365, 5.821], [3.852, -0.014, 5.818], [1.945, 6.828, 5.783], [0.0, 5.467, 5.817], [5.776, 1.368, 5.816], [-0.03, 0.01, 5.76], [5.821, 6.865, 5.857], [7.707, 9.546, 7.654], [3.898, 4.115, 7.679], [-0.002, 4.082, 7.755], [3.838, 9.576, 7.784], [1.898, 8.213, 7.689], [1.985, 2.77, 7.734], [5.819, 2.738, 7.751], [5.744, 8.195, 7.851], [0.176, 0.236, 9.298], [3.737, 5.468, 9.576], [1.742, 6.751, 9.536], [7.55, 5.391, 9.723], [5.924, 1.392, 9.688], [2.166, 1.475, 9.69], [4.039, 10.876, 9.779], [5.664, 6.829, 9.861], [0.536, 9.998, 11.252], [1.417, 7.806, 11.576], [3.764, 4.423, 11.717], [7.58, 4.132, 11.767], [1.7, 2.382, 11.889], [6.753, 1.875, 11.893], [4.65, 9.484, 11.951], [4.877, 6.624, 12.242], [2.36, 10.092, 12.657], [5.612, 4.128, 12.966], [0.542, 0.449, 13.098], [7.294, 9.276, 13.128], [2.332, 5.799, 13.126], [3.047, 7.986, 13.225], [4.75, 2.043, 13.288], [3.049, 3.583, 13.679], [5.649, 10.926, 13.785], [0.502, 7.295, 13.784], [0.498, 4.585, 13.876], [3.024, 0.808, 13.935], [5.599, 8.165, 13.954], [6.478, 5.963, 14.393], [1.286, 2.296, 14.494], [6.734, 2.255, 14.63], [4.174, 5.935, 14.647], [3.946, 9.613, 14.662], [1.591, 9.594, 14.677], [4.892, 3.795, 15.164], [7.452, 11.065, 15.197], [2.257, 7.421, 15.247], [2.266, 4.692, 15.523], [7.412, 8.314, 15.592], [4.851, 1.025, 15.598], [3.034, 2.42, 16.09], [7.443, 3.876, 16.072], [0.459, 6.044, 16.115], [4.872, 7.512, 16.143], [5.643, 9.702, 16.183], [2.265, 0.244, 16.166], [5.626, 5.404, 16.782], [3.045, 9.054, 16.824], [0.464, 1.769, 16.788], [3.062, 6.311, 17.039], [0.474, 9.968, 17.042], [5.631, 2.681, 17.018], [3.892, 4.107, 17.64], [1.311, 7.745, 17.675], [6.472, 0.469, 17.669], [1.58, 4.108, 17.652], [6.735, 7.745, 17.692], [4.147, 0.464, 17.685], [4.845, 9.24, 18.265], [2.267, 1.954, 18.224], [7.427, 5.581, 18.22], [4.86, 6.505, 18.625], [2.272, 10.162, 18.637], [7.43, 2.872, 18.61], [3.053, 7.877, 19.202], [0.465, 0.588, 19.195], [5.627, 4.235, 19.188], [2.276, 5.697, 19.201], [7.435, 9.348, 19.215], [4.854, 2.058, 19.207], [0.463, 7.221, 19.852], [5.618, 10.878, 19.857], [3.042, 3.579, 19.838], [5.637, 8.147, 20.086], [3.053, 0.857, 20.069], [0.475, 4.501, 20.061], [6.467, 5.927, 20.718], [3.892, 9.576, 20.733], [1.306, 2.283, 20.708], [4.156, 5.931, 20.732], [1.579, 9.572, 20.733], [6.727, 2.286, 20.718], [7.414, 11.07, 21.302], [4.838, 3.775, 21.299], [2.268, 7.412, 21.302], [7.432, 8.335, 21.684], [4.854, 1.034, 21.698], [2.285, 4.684, 21.674], [5.619, 9.702, 22.274], [3.043, 2.402, 22.242], [0.473, 6.047, 22.231], [4.863, 7.524, 22.289], [2.278, 0.224, 22.262], [7.418, 3.876, 22.252], [3.06, 9.032, 22.902], [0.456, 1.756, 22.864], [5.608, 5.41, 22.906], [0.479, 9.972, 23.107], [5.616, 2.685, 23.119], [3.056, 6.318, 23.127]]}, "structure_relaxed_in_r2scan": {"lattice_angstrom": [[7.738, 0.0, 0.0], [0.0, 10.944, 0.0], [-1.873, -3.827, 39.751]], "species": ["Co", "Co", "Si", "Si", "Co", "Si", "Si", "Si", "Si", "Si", "Si", "Si", "Co", "Co", "Si", "Co", "Si", "Si", "Co", "Co", "Co", "Co", "Co", "Co", "Si", "Co", "Co", "Si", "Co", "P", "Al", "P", "Al", "Al", "P", "P", "Al", "P", "P", "Al", "P", "P", "Al", "Al", "P", "Al", "Al", "P", "Al", "Al", "Al", "P", "P", "P", "Al", "P", "Al", "P", "Al", "P", "Al", "P", "Al", "P", "Al", "P", "Al", "P", "Al", "P", "Al", "P", "Al", "P", "Al", "P", "Al", "P", "Al", "P", "Al", "P", "Al", "P", "Al", "P", "Al", "P", "Al", "P", "Al", "P", "Al", "P", "Al", "P", "Al", "P", "Al", "P", "Al", "P", "Al", "P", "Al", "P", "Al", "P", "Al", "P", "P", "P", "P", "P", "Al", "Al", "Al", "Al", "Al", "Al", "P", "Al", "P", "P", "Al", "P", "P", "Al", "P", "P", "Al", "Al", "Al", "Al", "P", "Co", "Co", "Si", "Si", "Co", "Si", "Co", "Co", "Co", "Co", "Co", "Co", "Si", "Si", "Co", "Co", "Si", "Co", "Si", "Si", "Si", "Si", "Si", "Si", "Co", "Si", "Co", "Si", "Co", "Si", "Co", "Co", "Co", "Co", "Co", "Co", "Si", "Si", "Si", "Co", "Co", "Co", "Si", "Si", "Si", "Si", "Si", "Si", "Co", "Co", "Co", "Si", "Si", "Si", "Co", "Co", "Co", "Co", "Co", "Co", "Si", "Si", "Si", "Co", "Co", "Co", "Si", "Si", "Si", "Si", "Si", "Si", "Co", "Co", "Co", "Si", "Si", "Si", "Co", "Co", "Co", "Co", "Co", "Co"], "cartesian_positions_angstrom": [[0.89, 0.63, -15.962], [3.432, 7.925, -15.986], [3.196, 0.64, -15.983], [5.76, 7.919, -15.932], [6.031, 4.286, -15.918], [0.597, 4.301, -15.947], [1.568, 9.423, -15.439], [4.119, 5.769, -15.406], [6.721, 2.153, -15.316], [1.554, 6.707, -15.053], [4.179, 3.007, -15.042], [6.735, 10.337, -14.968], [2.354, 4.392, -14.533], [7.516, 8.098, -14.464], [4.128, 9.503, -14.456], [4.915, 0.717, -14.434], [1.587, 2.245, -14.422], [6.653, 5.889, -14.326], [2.428, 11.109, -13.778], [4.794, 7.328, -13.748], [7.51, 3.792, -13.706], [7.568, 1.071, -13.576], [2.313, 8.398, -13.582], [4.837, 4.62, -13.609], [0.606, 9.899, -13.039], [0.823, 6.121, -13.01], [3.573, 2.399, -12.996], [3.081, 5.959, -12.952], [5.858, 9.777, -12.886], [4.128, 0.342, -12.351], [5.978, 2.452, -12.241], [4.036, 8.57, -12.082], [6.498, 7.326, -12.045], [1.471, 2.328, -11.84], [3.859, 4.084, -11.678], [0.424, 4.446, -11.696], [1.411, 7.812, -11.461], [7.353, 9.417, -11.112], [5.873, 1.605, -9.809], [3.924, 0.255, -9.85], [5.795, 6.717, -9.769], [1.845, 1.362, -9.685], [3.865, 5.38, -9.654], [-0.014, 5.397, -9.565], [1.942, 6.763, -9.465], [7.638, 11.032, -9.452], [5.79, 8.18, -7.851], [3.916, 9.656, -7.931], [1.914, 2.704, -7.731], [5.796, 2.753, -7.748], [1.978, 8.283, -7.698], [3.843, 4.066, -7.705], [7.739, 4.067, -7.647], [7.714, 9.552, -7.644], [-0.014, 0.01, -5.766], [5.785, 6.864, -5.845], [-0.001, 5.512, -5.787], [5.794, 1.369, -5.814], [3.89, -0.032, -5.865], [1.951, 6.869, -5.789], [3.866, 5.477, -5.801], [1.948, 1.336, -5.798], [1.935, 2.736, -3.869], [0.0, 9.576, -3.869], [1.935, 8.208, -3.869], [0.0, 4.104, -3.869], [5.804, 2.736, -3.869], [3.869, 9.576, -3.869], [5.804, 8.208, -3.869], [3.869, 4.104, -3.869], [3.869, 5.472, -1.935], [1.935, 1.368, -1.935], [3.869, 10.944, -1.935], [1.935, 6.84, -1.935], [0.0, 5.472, -1.935], [5.804, 1.368, -1.935], [0.0, 10.944, -1.935], [5.804, 6.84, -1.935], [5.804, 8.208, 0.0], [3.869, 4.104, 0.0], [5.804, 2.736, 0.0], [3.869, 9.576, 0.0], [1.935, 8.208, 0.0], [0.0, 4.104, 0.0], [1.935, 2.736, 0.0], [0.0, 9.576, 0.0], [0.0, 0.0, 1.935], [5.804, 6.84, 1.935], [0.0, 5.472, 1.935], [5.804, 1.368, 1.935], [3.869, 0.0, 1.935], [1.935, 6.84, 1.935], [3.869, 5.472, 1.935], [1.935, 1.368, 1.935], [1.935, 2.736, 3.869], [0.0, 9.576, 3.869], [1.935, 8.208, 3.869], [0.0, 4.104, 3.869], [5.804, 2.736, 3.869], [3.869, 9.576, 3.869], [5.804, 8.208, 3.869], [3.869, 4.104, 3.869], [3.897, 5.5, 5.772], [1.918, 1.365, 5.821], [3.854, -0.016, 5.825], [1.944, 6.834, 5.786], [0.0, 5.472, 5.819], [5.778, 1.372, 5.818], [-0.03, 0.008, 5.765], [5.82, 6.87, 5.856], [7.7, 9.543, 7.654], [3.894, 4.113, 7.672], [0.008, 4.095, 7.758], [3.836, 9.581, 7.792], [1.897, 8.216, 7.699], [1.984, 2.764, 7.747], [5.827, 2.753, 7.753], [5.736, 8.19, 7.861], [0.17, 0.234, 9.297], [3.727, 5.45, 9.577], [1.742, 6.756, 9.555], [7.541, 5.384, 9.743], [5.932, 1.419, 9.69], [2.166, 1.468, 9.709], [4.068, 10.873, 9.796], [5.641, 6.814, 9.864], [0.474, 9.993, 11.252], [1.404, 7.821, 11.592], [3.786, 4.428, 11.726], [7.545, 4.115, 11.801], [1.672, 2.365, 11.919], [6.737, 1.827, 11.938], [4.677, 9.519, 11.986], [4.871, 6.647, 12.266], [2.343, 10.077, 12.649], [5.605, 4.114, 12.948], [0.57, 0.44, 13.104], [7.285, 9.286, 13.152], [2.358, 5.803, 13.133], [3.047, 8.002, 13.226], [4.715, 2.042, 13.296], [3.03, 3.591, 13.65], [5.632, 10.956, 13.762], [0.52, 7.286, 13.782], [0.508, 4.58, 13.869], [3.025, 0.781, 13.94], [5.611, 8.166, 13.966], [6.484, 5.962, 14.428], [1.276, 2.281, 14.519], [6.711, 2.288, 14.618], [4.174, 5.907, 14.642], [3.944, 9.617, 14.676], [1.582, 9.581, 14.676], [4.892, 3.79, 15.182], [7.437, 11.076, 15.2], [2.267, 7.412, 15.252], [2.283, 4.691, 15.532], [7.418, 8.316, 15.595], [4.874, 1.027, 15.618], [3.051, 2.435, 16.068], [7.438, 3.883, 16.092], [0.47, 6.05, 16.095], [4.867, 7.517, 16.141], [5.654, 9.727, 16.168], [2.266, 0.248, 16.168], [5.639, 5.394, 16.761], [3.046, 9.051, 16.81], [0.47, 1.766, 16.766], [3.073, 6.303, 17.045], [0.483, 9.962, 17.046], [5.645, 2.671, 17.04], [3.896, 4.105, 17.649], [1.315, 7.751, 17.684], [6.477, 0.468, 17.682], [1.566, 4.107, 17.642], [6.725, 7.738, 17.679], [4.133, 0.46, 17.681], [4.85, 9.24, 18.26], [2.27, 1.955, 18.223], [7.431, 5.584, 18.22], [4.864, 6.504, 18.628], [2.275, 10.161, 18.64], [7.437, 2.87, 18.617], [3.07, 7.897, 19.198], [0.48, 0.61, 19.188], [5.639, 4.257, 19.185], [2.279, 5.7, 19.198], [7.436, 9.35, 19.211], [4.856, 2.06, 19.21], [0.472, 7.213, 19.836], [5.627, 10.871, 19.852], [3.048, 3.569, 19.827], [5.645, 8.14, 20.093], [3.062, 0.849, 20.082], [0.483, 4.494, 20.068], [6.467, 5.932, 20.717], [3.896, 9.578, 20.735], [1.31, 2.283, 20.714], [4.142, 5.923, 20.734], [1.563, 9.565, 20.734], [6.712, 2.28, 20.724], [7.421, 11.067, 21.295], [4.839, 3.77, 21.296], [2.274, 7.408, 21.292], [7.431, 8.336, 21.682], [4.852, 1.037, 21.7], [2.282, 4.682, 21.674], [5.632, 9.722, 22.283], [3.054, 2.414, 22.248], [0.479, 6.072, 22.228], [4.862, 7.525, 22.279], [2.284, 0.224, 22.26], [7.423, 3.878, 22.242], [3.072, 9.024, 22.894], [0.464, 1.746, 22.868], [5.614, 5.396, 22.898], [0.489, 9.971, 23.117], [5.618, 2.685, 23.142], [3.061, 6.314, 23.134]]}}, {"contact_face": "(110)", "contact_strains_percent": [1.9, 1.9], "area_angstrom2": 84.7, "formula": "Al56Co57P57Si49", "electron_barrier_eV": 0.98, "hole_barrier_eV": 1.28, "interface_energy_J_per_m2": 1.96, "rough_electron_barriers_at_the_semiconductors_upper_and_lower_faces_from_the_field_in_its_middle_eV": [1.11, 0.84], "k_mesh": [4, 2, 1], "largest_force_eV_per_angstrom": 0.119, "relaxation_settled": true, "thickest_mixed_layer_angstrom": 0.0, "contact_atoms": 106, "contact_atoms_over_3.6_angstrom_from_the_semiconductors": 65, "structure_from_the_learned_potential": {"lattice_angstrom": [[7.738, 0.0, 0.0], [0.0, 10.944, 0.0], [0.105, 0.739, 40.56]], "species": ["Co", "Co", "Co", "Co", "Co", "Co", "Si", "Co", "Co", "Si", "Co", "Si", "Si", "Si", "Si", "Si", "Si", "Si", "Si", "Si", "Co", "Co", "Co", "Si", "Co", "Co", "Co", "Co", "Co", "Co", "Co", "P", "Al", "P", "Al", "P", "Al", "Al", "P", "Al", "Al", "P", "P", "P", "Al", "Al", "P", "P", "P", "Al", "P", "Al", "P", "Al", "Al", "Al", "Al", "Al", "Al", "P", "P", "P", "P", "Al", "P", "Al", "P", "Al", "P", "Al", "P", "Al", "P", "Al", "P", "Al", "P", "Al", "P", "Al", "P", "Al", "P", "Al", "P", "Al", "P", "Al", "P", "Al", "P", "Al", "P", "Al", "P", "Al", "P", "Al", "P", "Al", "P", "Al", "P", "Al", "P", "Al", "P", "Al", "P", "Al", "P", "Al", "P", "Al", "P", "Al", "P", "Al", "P", "P", "P", "P", "P", "Al", "Al", "Al", "Al", "Al", "P", "Al", "Al", "Al", "P", "P", "P", "P", "P", "P", "Al", "Al", "P", "Al", "P", "Al", "Co", "Co", "Si", "Co", "Co", "Co", "Co", "Co", "Co", "Si", "Si", "Si", "Co", "Co", "Co", "Si", "Si", "Si", "Si", "Si", "Si", "Co", "Si", "Co", "Co", "Si", "Si", "Co", "Co", "Co", "Co", "Co", "Co", "Si", "Si", "Si", "Co", "Co", "Co", "Si", "Si", "Si", "Si", "Si", "Si", "Co", "Co", "Co", "Si", "Si", "Si", "Co", "Co", "Co", "Co", "Co", "Co", "Si", "Si", "Si", "Co", "Co", "Co", "Si", "Si", "Si", "Si", "Si", "Si", "Co", "Co", "Co", "Si", "Si", "Si"], "cartesian_positions_angstrom": [[5.669, 8.332, -18.195], [3.079, 1.051, -18.148], [0.539, 4.711, -18.127], [0.526, 7.422, -17.975], [3.072, 3.768, -17.959], [5.615, 11.061, -17.941], [7.378, 9.625, -17.363], [4.592, 5.98, -17.359], [7.11, 2.375, -17.315], [4.764, 2.343, -17.229], [1.935, 9.692, -17.228], [2.265, 6.042, -17.206], [1.234, 0.972, -16.75], [3.907, 8.061, -16.736], [6.481, 4.514, -16.716], [6.582, 7.288, -16.369], [3.831, 10.755, -16.256], [1.21, 3.716, -16.118], [3.907, 4.347, -15.852], [6.294, 0.833, -15.817], [5.761, 9.595, -15.727], [2.934, 2.286, -15.72], [0.62, 5.894, -15.661], [1.068, 8.999, -15.272], [5.63, 2.958, -15.146], [3.316, 6.345, -15.075], [5.764, 5.699, -15.028], [2.038, 10.978, -14.883], [0.331, 1.94, -14.887], [3.335, 8.87, -14.851], [7.22, 7.818, -14.332], [5.035, 7.646, -14.108], [7.417, 4.345, -13.997], [1.69, 7.178, -13.936], [7.5, 10.585, -13.822], [2.185, 1.766, -13.672], [4.128, 10.897, -13.601], [4.442, 4.685, -13.494], [5.969, 1.601, -13.42], [5.688, 8.235, -11.752], [1.891, 8.251, -11.751], [7.657, 9.571, -11.675], [0.108, 4.117, -11.633], [3.825, 9.665, -11.586], [2.004, 2.729, -11.524], [5.967, 2.721, -11.357], [3.971, 4.005, -11.367], [5.815, 6.874, -9.779], [1.95, 6.902, -9.76], [0.028, 5.528, -9.736], [1.922, 1.328, -9.644], [7.74, 10.882, -9.666], [5.831, 1.294, -9.541], [3.883, 5.55, -9.61], [3.862, 10.934, -9.612], [5.818, 8.197, -7.775], [1.948, 8.193, -7.753], [1.92, 2.754, -7.735], [5.815, 2.76, -7.691], [0.001, 4.145, -7.783], [3.865, 4.119, -7.723], [0.02, 9.545, -7.731], [3.88, 9.553, -7.712], [0.005, -0.005, -5.802], [5.807, 6.84, -5.826], [0.002, 5.474, -5.808], [5.811, 1.367, -5.789], [3.872, 0.002, -5.794], [1.937, 6.836, -5.814], [3.87, 5.478, -5.786], [1.934, 1.372, -5.814], [1.935, 2.736, -3.869], [0.0, 9.576, -3.869], [1.935, 8.208, -3.869], [0.0, 4.104, -3.869], [5.804, 2.736, -3.869], [3.869, 9.576, -3.869], [5.804, 8.208, -3.869], [3.869, 4.104, -3.869], [3.869, 5.472, -1.935], [1.935, 1.368, -1.935], [3.869, 10.944, -1.935], [1.935, 6.84, -1.935], [0.0, 5.472, -1.935], [5.804, 1.368, -1.935], [0.0, 10.944, -1.935], [5.804, 6.84, -1.935], [5.804, 8.208, 0.0], [3.869, 4.104, 0.0], [5.804, 2.736, 0.0], [3.869, 9.576, 0.0], [1.935, 8.208, 0.0], [0.0, 4.104, 0.0], [1.935, 2.736, 0.0], [0.0, 9.576, 0.0], [0.0, 0.0, 1.935], [5.804, 6.84, 1.935], [0.0, 5.472, 1.935], [5.804, 1.368, 1.935], [3.869, 0.0, 1.935], [1.935, 6.84, 1.935], [3.869, 5.472, 1.935], [1.935, 1.368, 1.935], [1.935, 2.736, 3.869], [0.0, 9.576, 3.869], [1.935, 8.208, 3.869], [0.0, 4.104, 3.869], [5.804, 2.736, 3.869], [3.869, 9.576, 3.869], [5.804, 8.208, 3.869], [3.869, 4.104, 3.869], [3.854, 5.501, 5.772], [1.944, 1.36, 5.779], [3.865, -0.032, 5.838], [1.931, 6.865, 5.859], [0.007, 5.486, 5.809], [5.792, 1.372, 5.838], [0.0, 0.005, 5.775], [5.8, 6.836, 5.787], [0.013, 9.493, 7.634], [3.857, 4.191, 7.71], [0.012, 4.116, 7.749], [3.85, 9.524, 7.794], [1.964, 2.786, 7.66], [5.793, 8.182, 7.733], [5.782, 2.807, 7.756], [1.918, 8.121, 7.922], [7.713, 11.06, 9.332], [1.939, 1.362, 9.508], [3.889, 10.946, 9.708], [0.005, 5.449, 9.71], [3.874, 5.501, 9.706], [5.84, 1.432, 9.662], [5.829, 6.835, 9.674], [1.874, 6.828, 10.039], [4.273, 3.718, 11.234], [7.491, 9.995, 11.388], [3.925, 9.038, 11.611], [2.211, 2.489, 11.565], [6.311, 7.828, 11.79], [-0.029, 4.259, 11.864], [6.5, 1.538, 12.08], [3.969, 0.548, 12.19], [1.435, 8.642, 12.309], [0.629, 6.366, 12.526], [5.685, 10.161, 12.671], [3.917, 5.207, 12.772], [5.794, 3.671, 13.137], [3.258, 7.287, 13.246], [0.5, 10.869, 13.268], [0.603, 2.721, 13.341], [3.211, 9.976, 13.52], [5.77, 6.339, 13.595], [2.257, 1.233, 14.01], [7.539, 4.955, 14.115], [4.96, 8.476, 14.13], [7.237, 8.514, 14.134], [4.598, 1.277, 14.135], [2.157, 4.943, 14.208], [1.382, 7.106, 14.561], [3.956, 3.454, 14.618], [6.536, 10.712, 14.698], [6.522, 2.505, 14.964], [1.38, 9.769, 15.007], [3.977, 6.181, 15.108], [0.571, 1.177, 15.584], [1.381, 3.328, 15.576], [5.792, 4.738, 15.646], [3.195, 8.437, 15.664], [6.554, 6.954, 15.666], [3.937, 10.614, 15.668], [3.171, 1.793, 16.272], [5.777, 9.088, 16.313], [0.626, 5.438, 16.311], [5.736, 0.878, 16.505], [0.618, 8.149, 16.506], [3.188, 4.512, 16.542], [4.922, 3.079, 17.12], [7.496, 10.393, 17.139], [2.351, 6.733, 17.144], [7.235, 3.077, 17.145], [2.047, 10.386, 17.16], [4.669, 6.744, 17.194], [3.966, 8.903, 17.748], [6.56, 5.234, 17.735], [1.37, 1.61, 17.705], [3.94, 0.69, 18.113], [6.552, 7.971, 18.116], [1.388, 4.316, 18.115], [5.757, 10.266, 18.681], [0.618, 6.606, 18.691], [3.192, 2.948, 18.683], [6.533, 1.496, 18.682], [1.373, 8.789, 18.692], [3.961, 5.133, 18.699], [0.606, 10.914, 19.343], [3.196, 7.262, 19.344], [5.776, 3.607, 19.329], [3.17, 9.996, 19.569], [5.768, 6.332, 19.558], [0.6, 2.688, 19.562], [2.337, 1.271, 20.213], [4.925, 8.557, 20.2], [7.514, 4.908, 20.213], [4.651, 1.259, 20.227], [7.235, 8.564, 20.205], [2.08, 4.906, 20.225], [1.405, 7.058, 20.8], [3.974, 3.416, 20.794], [6.536, 10.723, 20.781], [1.387, 9.809, 21.182], [3.957, 6.138, 21.16], [6.516, 2.508, 21.169], [3.194, 8.446, 21.744], [5.784, 4.774, 21.715], [0.586, 1.136, 21.734], [3.94, 10.612, 21.77], [6.57, 6.954, 21.74], [1.368, 3.333, 21.778]]}, "structure_relaxed_in_r2scan": {"lattice_angstrom": [[7.738, 0.0, 0.0], [0.0, 10.944, 0.0], [0.11, 0.75, 40.577]], "species": ["Co", "Co", "Co", "Co", "Co", "Co", "Si", "Co", "Co", "Si", "Co", "Si", "Si", "Si", "Si", "Si", "Si", "Si", "Si", "Si", "Co", "Co", "Co", "Si", "Co", "Co", "Co", "Co", "Co", "Co", "Co", "P", "Al", "P", "Al", "P", "Al", "Al", "P", "Al", "Al", "P", "P", "P", "Al", "Al", "P", "P", "P", "Al", "P", "Al", "P", "Al", "Al", "Al", "Al", "Al", "Al", "P", "P", "P", "P", "Al", "P", "Al", "P", "Al", "P", "Al", "P", "Al", "P", "Al", "P", "Al", "P", "Al", "P", "Al", "P", "Al", "P", "Al", "P", "Al", "P", "Al", "P", "Al", "P", "Al", "P", "Al", "P", "Al", "P", "Al", "P", "Al", "P", "Al", "P", "Al", "P", "Al", "P", "Al", "P", "Al", "P", "Al", "P", "Al", "P", "Al", "P", "Al", "P", "P", "P", "P", "P", "Al", "Al", "Al", "Al", "Al", "P", "Al", "Al", "Al", "P", "P", "P", "P", "P", "P", "Al", "Al", "P", "Al", "P", "Al", "Co", "Co", "Si", "Co", "Co", "Co", "Co", "Co", "Co", "Si", "Si", "Si", "Co", "Co", "Co", "Si", "Si", "Si", "Si", "Si", "Si", "Co", "Si", "Co", "Co", "Si", "Si", "Co", "Co", "Co", "Co", "Co", "Co", "Si", "Si", "Si", "Co", "Co", "Co", "Si", "Si", "Si", "Si", "Si", "Si", "Co", "Co", "Co", "Si", "Si", "Si", "Co", "Co", "Co", "Co", "Co", "Co", "Si", "Si", "Si", "Co", "Co", "Co", "Si", "Si", "Si", "Si", "Si", "Si", "Co", "Co", "Co", "Si", "Si", "Si"], "cartesian_positions_angstrom": [[5.658, 8.345, -18.212], [3.079, 1.061, -18.172], [0.522, 4.707, -18.156], [0.518, 7.394, -17.994], [3.046, 3.77, -17.951], [5.608, 11.045, -17.944], [7.372, 9.598, -17.351], [4.602, 5.982, -17.376], [7.128, 2.371, -17.32], [4.771, 2.333, -17.255], [1.934, 9.678, -17.214], [2.259, 6.034, -17.226], [1.263, 0.969, -16.774], [3.906, 8.064, -16.761], [6.463, 4.494, -16.746], [6.573, 7.251, -16.429], [3.815, 10.746, -16.289], [1.208, 3.716, -16.167], [3.92, 4.353, -15.88], [6.301, 0.839, -15.833], [5.739, 9.621, -15.713], [2.942, 2.284, -15.726], [0.618, 5.88, -15.666], [1.079, 9.026, -15.242], [5.629, 2.942, -15.147], [3.314, 6.347, -15.089], [5.756, 5.682, -15.058], [2.05, 10.998, -14.881], [0.36, 1.984, -14.932], [3.34, 8.853, -14.865], [7.233, 7.776, -14.424], [5.066, 7.671, -14.083], [7.403, 4.368, -14.003], [1.688, 7.177, -13.944], [7.503, 10.579, -13.803], [2.143, 1.805, -13.707], [4.152, 10.821, -13.632], [4.417, 4.682, -13.518], [5.93, 1.551, -13.418], [5.685, 8.252, -11.74], [1.893, 8.252, -11.759], [7.667, 9.58, -11.649], [0.104, 4.115, -11.644], [3.819, 9.665, -11.569], [2.01, 2.733, -11.52], [5.966, 2.71, -11.371], [3.979, 4.01, -11.38], [5.816, 6.878, -9.775], [1.949, 6.896, -9.766], [0.022, 5.526, -9.743], [1.922, 1.334, -9.639], [7.743, 10.886, -9.663], [5.835, 1.303, -9.535], [3.886, 5.55, -9.618], [3.866, 10.944, -9.61], [5.818, 8.2, -7.779], [1.948, 8.192, -7.763], [1.92, 2.759, -7.74], [5.818, 2.767, -7.693], [0.003, 4.153, -7.782], [3.867, 4.123, -7.726], [0.019, 9.548, -7.725], [3.879, 9.555, -7.71], [0.007, -0.004, -5.804], [5.808, 6.844, -5.823], [0.003, 5.476, -5.81], [5.811, 1.37, -5.789], [3.872, 0.003, -5.797], [1.938, 6.84, -5.813], [3.872, 5.478, -5.79], [1.935, 1.376, -5.812], [1.935, 2.736, -3.869], [0.0, 9.576, -3.869], [1.935, 8.208, -3.869], [0.0, 4.104, -3.869], [5.804, 2.736, -3.869], [3.869, 9.576, -3.869], [5.804, 8.208, -3.869], [3.869, 4.104, -3.869], [3.869, 5.472, -1.935], [1.935, 1.368, -1.935], [3.869, 10.944, -1.935], [1.935, 6.84, -1.935], [0.0, 5.472, -1.935], [5.804, 1.368, -1.935], [0.0, 10.944, -1.935], [5.804, 6.84, -1.935], [5.804, 8.208, 0.0], [3.869, 4.104, 0.0], [5.804, 2.736, 0.0], [3.869, 9.576, 0.0], [1.935, 8.208, 0.0], [0.0, 4.104, 0.0], [1.935, 2.736, 0.0], [0.0, 9.576, 0.0], [0.0, 0.0, 1.935], [5.804, 6.84, 1.935], [0.0, 5.472, 1.935], [5.804, 1.368, 1.935], [3.869, 0.0, 1.935], [1.935, 6.84, 1.935], [3.869, 5.472, 1.935], [1.935, 1.368, 1.935], [1.935, 2.736, 3.869], [0.0, 9.576, 3.869], [1.935, 8.208, 3.869], [0.0, 4.104, 3.869], [5.804, 2.736, 3.869], [3.869, 9.576, 3.869], [5.804, 8.208, 3.869], [3.869, 4.104, 3.869], [3.858, 5.5, 5.779], [1.944, 1.363, 5.785], [3.867, -0.028, 5.835], [1.933, 6.864, 5.85], [0.007, 5.487, 5.81], [5.793, 1.375, 5.835], [0.001, 0.007, 5.78], [5.804, 6.841, 5.792], [0.023, 9.502, 7.647], [3.857, 4.19, 7.723], [0.007, 4.115, 7.743], [3.852, 9.528, 7.785], [1.959, 2.791, 7.669], [5.801, 8.193, 7.737], [5.782, 2.803, 7.758], [1.927, 8.114, 7.911], [7.71, 11.079, 9.341], [1.945, 1.378, 9.53], [3.888, 10.943, 9.694], [0.015, 5.447, 9.706], [3.889, 5.51, 9.717], [5.825, 1.429, 9.67], [5.846, 6.844, 9.678], [1.886, 6.834, 10.008], [4.327, 3.709, 11.233], [7.502, 9.991, 11.396], [3.939, 9.079, 11.601], [2.266, 2.478, 11.606], [6.372, 7.809, 11.803], [0.017, 4.288, 11.899], [6.481, 1.549, 12.108], [3.974, 0.538, 12.197], [1.426, 8.627, 12.32], [0.595, 6.366, 12.565], [5.7, 10.16, 12.671], [3.905, 5.205, 12.764], [5.807, 3.691, 13.128], [3.239, 7.256, 13.263], [0.501, 10.862, 13.283], [0.6, 2.721, 13.342], [3.199, 9.959, 13.518], [5.758, 6.345, 13.603], [2.26, 1.228, 14.018], [7.526, 4.971, 14.148], [4.941, 8.472, 14.137], [7.227, 8.516, 14.125], [4.6, 1.293, 14.136], [2.153, 4.936, 14.19], [1.38, 7.1, 14.592], [3.959, 3.458, 14.626], [6.524, 10.708, 14.703], [6.506, 2.504, 14.967], [1.38, 9.753, 15.015], [3.981, 6.182, 15.121], [0.563, 1.171, 15.565], [1.389, 3.322, 15.59], [5.777, 4.73, 15.634], [3.19, 8.432, 15.664], [6.553, 6.956, 15.679], [3.938, 10.615, 15.673], [3.168, 1.803, 16.265], [5.782, 9.097, 16.303], [0.625, 5.441, 16.293], [5.728, 0.884, 16.504], [0.613, 8.161, 16.517], [3.168, 4.522, 16.539], [4.917, 3.084, 17.131], [7.497, 10.392, 17.152], [2.35, 6.741, 17.156], [7.247, 3.071, 17.132], [2.06, 10.397, 17.153], [4.688, 6.742, 17.196], [3.964, 8.903, 17.751], [6.558, 5.228, 17.736], [1.366, 1.607, 17.708], [3.936, 0.69, 18.119], [6.551, 7.974, 18.122], [1.377, 4.315, 18.12], [5.745, 10.256, 18.676], [0.605, 6.582, 18.686], [3.174, 2.939, 18.674], [6.533, 1.495, 18.685], [1.378, 8.789, 18.693], [3.962, 5.131, 18.701], [0.602, 10.924, 19.33], [3.191, 7.271, 19.336], [5.768, 3.611, 19.326], [3.161, 10.008, 19.582], [5.76, 6.333, 19.568], [0.592, 2.695, 19.574], [2.337, 1.269, 20.219], [4.923, 8.558, 20.205], [7.51, 4.904, 20.217], [4.668, 1.266, 20.227], [7.249, 8.574, 20.204], [2.099, 4.909, 20.226], [1.4, 7.065, 20.783], [3.966, 3.417, 20.791], [6.538, 10.726, 20.779], [1.379, 9.813, 21.19], [3.952, 6.141, 21.161], [6.52, 2.501, 21.175], [3.182, 8.439, 21.747], [5.758, 4.761, 21.721], [0.585, 1.119, 21.745], [3.934, 10.617, 21.769], [6.57, 6.957, 21.725], [1.363, 3.335, 21.763]]}}], "notes_on_the_results": {"notes": ["the search could add or remove atoms at the chemical potentials given, as if from a reservoir, and the interface energy includes what that gained; had the two crystals been their only source, with pure elements left over, the same cells would give 2.30 J/m², or less if those elements reacted in turn"]}, "run_times": ["structure search with the learned potential PET-MAD, 4 runs (219 to 300 atoms): 877 to 2,228 s each on 16 vCPUs (AMD EPYC).", "r²SCAN relaxation in our DFT code, 2 runs (219 atoms): 197 to 201 s each on 16 vCPUs (AMD EPYC).", "r²SCAN single point in our DFT code (219 atoms): 1,317 s on 16 vCPUs (AMD EPYC).", "r²SCAN single point in our DFT code (219 atoms): 248 s on 16 vCPUs (Intel Xeon)."]}